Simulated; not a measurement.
{"formula": "La5Zn2O2", "space_group": "Ima2", "property": "orbital make-up of the electronic states", "method": {"name": "r²SCAN+rVV10, with Löwdin's projections of the states", "program": "our DFT code", "known_error": "In our tests on 61 crystals, our DFT code and VASP agreed within 0.05 eV on a centre and 1 point on a share nine times in ten, but another choice of orbitals often changes a share by 10 to 60% of itself, and typically moves a centre by 0.1 eV, or by 0.3 for an early metal's d and 0.7 for a metal's p."}, "notes": ["Our DFT code projects the states on free atoms' orbitals, made orthogonal by Löwdin's method, and our own script averages over energy, so counts and shares are approximate.", "A shell's centre is the mean energy of the middle 80% of its filled states, over all its element's atoms, and its marks are the means around their 10% and 90% points. Its count includes its share of the bonds, so a formally empty shell has one too.", "What a shell has below the lowest energy that is counted, as in the 2s bands of N, O and F, is left out, so its count can be short.", "In our tests against measurement (in arXiv:1505.05245 and arXiv:2007.11150), r²SCAN put the d states of Zn and Cd 1.6 to 3.2 eV too high.", "Energies are from the Fermi level, and states are counted down to −12 eV, or −17 for Zn 3d. A shell may have gaps between its marks, so its centre is a mean and needn't be a level. Weight in a distant band can pull a mark far out, and the centre too.", "Densities of states are of both spins, and are converged to about 5%, except beside narrow peaks and in dips. Those at the Fermi level are averaged over about 0.1 eV, so beside a steep edge they take in its tail.", "The rest of the states lies in shells that aren't named, such as most elements' outer s, or in no orbital, as between the atoms. Most metals' empty p shells aren't projected on, so their neighbours' counts and shares take in part of that weight.", "The d shell of La is wide enough to take in part of the neighbours' states, so its weight in the filled states and at the Fermi level can be too high.", "The f shell of La is empty in the free atom, so its count is mixed in from other states, and its weight in the filled states and at the Fermi level depends much on the projection."], "structure": {"cell": {"a": 18.608, "b": 6.943, "c": 7.24}, "sites": [["La", "4b", 0.25, 0.213, 0], ["La", "8c", 0.0237, 0.2429, 0.0237], ["La", "8c", 0.1379, 0.6092, 0.8039], ["Zn", "8c", 0.1279, 0.0337, 0.7543], ["O", "4a", 0, 0, 0.2807], ["O", "4b", 0.25, 0.0238, 0.2767]], "relaxed_in": "r²SCAN+rVV10", "starting_structure": "a calculated one from the Alexandria database"}, "values": {"filled_shells": {"La 5d": {"electrons_per_atom": 2.1, "centre_eV": -1.85, "lower_mark_eV": -5.5, "upper_mark_eV": -0.3}, "La 4f": {"electrons_per_atom": 0.2, "centre_eV": -2.48, "lower_mark_eV": -5.6, "upper_mark_eV": -0.2}, "Zn 3d": {"electrons_per_atom": 9.9, "centre_eV": -7.18, "lower_mark_eV": -7.2, "upper_mark_eV": -7.1}, "O 2p": {"electrons_per_atom": 4.7, "centre_eV": -5.29, "lower_mark_eV": -6.0, "upper_mark_eV": -4.6}}, "states_at_the_fermi_level_per_eV_per_atom": 0.54, "mean_states_per_eV_per_atom_in_ranges_from_the_fermi_level": {"−1.5 to 0 eV": 0.69, "−0.3 to 0 eV": 0.56, "0 to 0.3 eV": 0.61, "0 to 1.5 eV": 1.03}, "shares_at_the_fermi_level_percent": {"La 5d": 72, "La 4f": 8, "O 2p": 1, "the rest": 18}, "states_at_the_fermi_level_per_eV_per_atom_of_its_element": {"La 5d": 0.7, "La 4f": 0.081, "Zn 3d": 0.01, "O 2p": 0.024}}, "ground_state": {"method": "r²SCAN+rVV10", "program": "our DFT code", "energy_above_hull_meV_per_atom": 74, "magnetic_order": "none"}, "notes_on_the_results": {"notes": ["Within 1.5 eV of the Fermi level the density of states, per eV and atom and averaged over about 0.1 eV, is highest (1.70) at the upper end of that range. Within 1.5 eV of the Fermi level it is lowest (0.52) at −0.10 eV.", "The remaining notes are on the crystal's structure and ground state.", "Started from a learned potential's guess instead, DFT relaxes the crystal into another form, with space group Ima2 and 26.18 Å³ per atom, which is 10 meV per atom lower, and which the energy above the hull doesn't count."]}, "run_times": {"this_property": ["Our DFT code, r²SCAN+rVV10 single point with density of states (18 atoms, 6×6×6 k-mesh, 10×10×10 k-mesh for the density of states): 3.1 min on 16 vCPUs (AMD EPYC)."]}}